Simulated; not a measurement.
{"formula": "Ba3P2S8", "space_group": "R-3m", "property": "Bader charges", "method": {"name": "r²SCAN+rVV10, with Bader's analysis of the density", "program": "our DFT code", "known_error": "In our tests on over 100 crystals, our DFT code's and VASP's mean charges of an element differed by 0.01 e in the median, and by about 0.3 e at most, in perchlorates, where our DFT code's match a calculation with all the electrons."}, "notes": ["A Bader charge is not an oxidation state: in a salt it's usually smaller, and in an alloy it also counts how the atoms share the space.", "Our own script averages the atoms' charges, and gives any maximum of the density on a bond between two like atoms of a non-metal or metalloid to those atoms.", "The remaining notes are on the crystal's structure and ground state.", "The gap in r²SCAN+rVV10 is typically 20 to 30% too narrow, by our tests."], "caution": "The crystal's structure or ground state is in some doubt; see the notes after the results.", "structure": {"cell": {"a": 6.585, "c": 26.016}, "sites": [["Ba", "3a", 0, 0, 0], ["Ba", "6c", 0, 0, 0.2129], ["P", "6c", 0, 0, 0.4093], ["S", "6c", 0, 0, 0.3316], ["S", "18h", 0.1644, 0.8356, 0.1019]], "relaxed_in": "r²SCAN+rVV10", "starting_structure": "a calculated one from the Open Quantum Materials Database"}, "values": {"mean_charges_e": {"Ba": 1.54, "P": 1.77, "S": -1.02}, "mean_basin_volumes_Å3": {"Ba": 26.5, "P": 9.5, "S": 28.4}}, "ground_state": {"method": "r²SCAN+rVV10", "program": "our DFT code", "energy_above_hull_meV_per_atom": 41, "magnetic_order": "none"}, "notes_on_the_results": {"notes": ["The remaining notes are on the crystal's structure and ground state.", "The crystal lies 41 meV per atom above another structure of this formula, one from the Materials Project in space group P2_1/c."]}, "run_times": {"this_property": ["Our DFT code, r²SCAN+rVV10 single point with Bader charges (13 atoms, 196 k-points): 31 s on 4 vCPUs (AMD EPYC)."]}}